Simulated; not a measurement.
{"material": "Pm-3n Nb₃Sn(100) on P4/mmm TaRu(111)", "family": "joints between two conductors", "design": {"substrate": "TaRu", "film": "Nb3Sn", "fit": 1}, "method": "One abrupt interface between two stoichiometric slabs in vacuum, at 0 K, with the film strained to the substrate. Indices are on the axes of each space group's standard setting. Each crystal was relaxed beforehand in r²SCAN+rVV10 in VASP. The learned potential PET-MAD ranked its faces and endings, and with D3 chose the arrangement, and but for magnetic metals and some other magnets set the film's thinning and inner displacements and each slab's far face, which DFT holds as they are. r²SCAN+rVV10 in our DFT code (PAW, 480 eV, dipole correction) relaxed up to 6 Å on each side of the interface, and the same atoms of each slab alone, for up to three pairs of endings. The values are those of the pair with the highest work of separation less the cost of its two cuts, which is the potential's less what the bare slabs gain in DFT.", "check_against_measurements": {"summary": "The works were compared with published values for 30 pairs. The 6 pairs of solid elements, whose values rest on estimated surface energies, were 0.27 J/m² off (root mean square), but the 24 of a metal on a carbide, nitride or boride, mostly measured as liquid drops and then raised by 28% (the median by which the solid metals' calculated surface energies exceed their liquids' measured surface tensions), were 1.3 J/m² too high on average, and their differences hardly beat predicting none (1.15 against 1.26 J/m²). The work functions of 41 faces, nearly all of elements, were 0.31 eV off, and 0.11 eV too low on average. Works between other compounds, and the distance, are unchecked. About a fifth of the library was added after this comparison: most of its magnets, ordered alloys and semimetals, every crystal of over 24 atoms, and those with Pr, Nd or a noble gas.", "properties": {"work of separation": {"bar": "missed, with an error in a change of 1.18 J/m², against a bar of 0.45 and 1.44 for predicting no change", "least_change_taken_as_resolved": "1.45 J/m²"}, "contact potential": {"bar": "missed, with an error in a change of 0.41 eV, against a bar of 0.30 and 0.82 for predicting no change", "least_change_taken_as_resolved": "0.45 eV"}}}, "warnings": ["Nothing tests how far the two crystals would react in time, or whether this interface could be grown. Other faces, endings or oxygen contents can give very different values."], "caution": "Some of these results are doubtful; see the notes after them.", "substrate": {"formula": "TaRu", "space_group": "P4/mmm", "lattice_lengths_A": [3.042, 3.042, 3.378], "face": "(111)", "cells_in_the_ending": 1, "outer_planes_before_relaxing": "Ru, Ta at 0.9 Å, Ru at 1.8 Å, Ta at 2.7 Å", "on_the_relaxed_bare_face": "each element's outermost atom lies at a depth of 0.0 Å for Ru and 0.6 Å for Ta", "bare_work_function_eV": 4.56}, "film": {"formula": "Nb3Sn", "space_group": "Pm-3n", "lattice_lengths_A": [5.291, 5.291, 5.291], "face": "(100)", "cells_in_the_ending": 1, "outer_planes_before_relaxing": "Nb, Nb₂Sn at 1.3 Å, Nb at 2.6 Å", "on_the_relaxed_bare_face": "each element's outermost atom lies at a depth of 0.0 Å for Nb and 1.0 Å for Sn", "note": "The lattice lengths are the unstrained crystal's, and the bare levels the strained film's.", "bare_work_function_eV": 3.71}, "fit": "3 cells of Nb₃Sn(100) on 5 of TaRu(111), with [011] along [2-1-1], in 86.1 Å² and 130 atoms; the film is strained by +4.5% and −1.8% in the plane and −0.7% along its normal", "values": {"work_of_separation_J_per_m2": 4.69, "shortest_distance_across_A": 2.48, "contact_potential_eV": -0.85}, "standard_errors": {}, "definitions": {"work_of_separation_J_per_m2": "The energy to part the interface into two relaxed slabs, with the film still strained.", "shortest_distance_across_A": "The shortest distance between an atom of the substrate and one of the film.", "contact_potential_eV": "The film's work function less the substrate's, on the bare faces that join."}, "search": ["the learned potential PET-MAD, with D3's dispersion, relaxed 32 placings of 4 pairs of endings, and has a work of separation of 4.75 J/m² for this one", "TaRu ends, before relaxing and in one cell of its face, in Ru, Ta at 0.9 Å, Ru at 1.8 Å, Ta at 2.7 Å", "Nb₃Sn ends, before relaxing and in one cell of its face, in Nb, Nb₂Sn at 1.3 Å, Nb at 2.6 Å"], "other_endings": ["in the same DFT with TaRu ending in Ta, Ru at 0.9 Å, Ta at 1.8 Å, Ru at 2.7 Å, which ranks 0.68 J/m² behind: contact potential +0.40 eV and work of separation 4.05 J/m², with a bare work function of 3.31 eV for TaRu and Nb–Ru nearest across (its joined cell's furthest atom, of Ta, moved 0.80 Å)", "in the same DFT with TaRu ending in Ta, Ru at 0.9 Å, Ta at 1.8 Å, Ru at 2.7 Å and Nb₃Sn ending in Nb₂Sn, Nb at 1.3 Å, Nb₂Sn at 2.6 Å, which ranks 0.97 J/m² behind: contact potential +0.91 eV and work of separation 3.82 J/m², with a bare work function of 3.31 eV for TaRu, a bare work function of 4.22 eV for Nb₃Sn and Nb–Ta nearest across (its joined cell's furthest atom, of Ta, moved 1.48 Å; less sure, for a rearranged joined cell)"], "bonding": "shortest distance across 2.48 Å (Nb–Ru, the film's atom first); contacts within 1.17 times their covalent radii and 0.7 Å of both atoms' shortest: Nb–Ru 22.1 per nm² at 2.48–3.37 Å, Nb–Ta 12.8 per nm² at 2.64–3.42 Å, Sn–Ru 3.5 per nm² at 2.68–2.90 Å, Sn–Ta 2.3 per nm² at 3.08–3.14 Å", "structure": {"cell_A": [[6.453, 4.005, 0.0], [-8.604, 8.01, 0.0], [0.0, 0.0, 38.4]], "symbols": "Ta Ru Ta Ru Ta Ru Ta Ru Ta Ru Ta Ru Ta Ru Ta Ru Ta Ru Ta Ru Ta Ru Ta Ru Ta Ru Ta Ru Ta Ru Ta Ru Ta Ru Ta Ru Ta Ru Ta Ru Ta Ru Ta Ru Ta Ru Ta Ru Ta Ru Ta Ru Ta Ru Ta Ru Ta Ru Ta Ru Ta Ru Ta Ru Ta Ru Ta Ru Ta Ru Nb Nb Sn Nb Nb Nb Sn Nb Nb Nb Sn Nb Nb Nb Sn Nb Nb Nb Sn Nb Nb Nb Sn Nb Nb Nb Sn Nb Nb Nb Sn Nb Nb Nb Sn Nb Nb Nb Sn Nb Nb Nb Sn Nb Nb Nb Sn Nb Nb Nb Sn Nb Nb Nb Sn Nb Nb Nb Sn Nb", "substrate_atoms": 70, "positions_from_the_learned_potential_A": [[-2.15, 8.49, 7.05], [0.0, 9.8, 7.85], [-2.15, 11.14, 8.48], [-2.15, 8.47, 9.59], [0.0, 9.86, 10.45], [-2.15, 11.2, 11.3], [-2.15, 8.63, 12.28], [-6.45, 6.05, 13.19], [-2.18, 11.44, 14.05], [-2.18, 8.82, 15.02], [-6.5, 6.16, 15.87], [-2.16, 11.56, 16.72], [-2.24, 8.91, 17.87], [-6.56, 6.28, 18.38], [0.0, 4.48, 7.05], [2.15, 5.8, 7.85], [0.0, 7.14, 8.48], [0.0, 4.47, 9.59], [2.15, 5.86, 10.45], [-0.0, 7.19, 11.3], [0.0, 4.62, 12.28], [2.15, 6.05, 13.19], [-0.01, 7.45, 14.01], [0.02, 4.86, 15.04], [2.16, 6.21, 15.85], [-0.03, 7.56, 16.74], [0.12, 4.87, 17.92], [2.19, 6.35, 18.36], [-4.3, 4.48, 7.05], [-2.15, 5.8, 7.85], [-4.3, 7.14, 8.48], [-4.3, 4.47, 9.59], [-2.15, 5.86, 10.45], [-4.3, 7.19, 11.3], [-4.3, 4.62, 12.28], [-2.15, 6.05, 13.19], [-4.3, 7.43, 14.0], [-4.31, 4.82, 15.01], [-2.12, 6.16, 15.89], [-4.3, 7.38, 16.63], [-4.32, 4.92, 17.85], [-2.12, 6.11, 18.45], [-6.45, 8.49, 7.05], [-4.3, 9.8, 7.85], [2.15, 3.13, 8.48], [-6.45, 8.47, 9.59], [-4.3, 9.86, 10.45], [2.15, 3.19, 11.3], [-6.45, 8.63, 12.28], [-4.3, 10.05, 13.19], [2.17, 3.43, 14.05], [-6.44, 8.83, 15.0], [-4.29, 10.15, 15.99], [2.16, 3.59, 16.73], [-6.43, 8.97, 17.78], [-4.32, 10.47, 18.6], [4.3, 4.48, 7.05], [0.0, 1.79, 7.85], [-2.15, 3.13, 8.48], [4.3, 4.47, 9.59], [0.0, 1.85, 10.45], [-2.15, 3.19, 11.3], [4.3, 4.62, 12.28], [-0.0, 2.04, 13.19], [-2.14, 3.44, 14.01], [4.3, 4.84, 15.01], [0.02, 2.19, 15.84], [-2.12, 3.58, 16.68], [4.29, 4.82, 17.75], [0.06, 2.17, 18.33], [-3.59, 4.54, 31.02], [-2.84, 7.33, 31.02], [-0.71, 5.27, 31.35], [-1.43, 2.6, 30.04], [-1.99, 5.61, 28.67], [0.56, 4.93, 28.66], [2.51, 7.27, 28.51], [-1.43, 2.6, 27.27], [-3.58, 4.6, 25.98], [-2.87, 7.28, 25.98], [-0.72, 5.27, 25.98], [-1.4, 2.58, 24.69], [-2.0, 5.59, 23.41], [0.59, 4.89, 23.41], [2.53, 7.27, 23.42], [-1.43, 2.65, 22.01], [-3.64, 4.61, 20.81], [-2.69, 7.27, 20.91], [-0.65, 5.22, 20.84], [-1.91, 3.16, 19.43], [1.43, 3.21, 31.02], [2.18, 6.0, 31.02], [4.31, 3.93, 31.35], [-5.01, 9.27, 30.04], [3.03, 4.28, 28.67], [5.58, 3.59, 28.66], [1.08, 1.93, 28.51], [-5.02, 9.27, 27.27], [1.44, 3.26, 25.98], [2.15, 5.95, 25.98], [4.3, 3.93, 25.98], [-5.06, 9.28, 24.66], [3.06, 4.24, 23.31], [5.58, 3.63, 23.29], [1.11, 1.93, 23.22], [-5.01, 9.27, 21.73], [1.54, 3.17, 20.42], [2.11, 5.93, 20.87], [4.37, 4.12, 20.71], [-4.51, 7.99, 19.27], [-2.16, 9.88, 31.02], [0.74, 0.66, 31.02], [-5.73, 6.6, 31.35], [0.01, 7.94, 30.04], [-7.01, 6.95, 28.67], [-4.45, 6.26, 28.66], [-2.5, 8.61, 28.51], [0.0, 7.94, 27.27], [-2.15, 9.94, 25.98], [0.72, 0.61, 25.98], [-5.73, 6.6, 25.98], [-0.01, 7.95, 24.75], [-7.04, 6.98, 23.44], [-4.44, 6.27, 23.44], [-2.55, 8.66, 23.4], [-0.03, 7.82, 22.1], [-2.25, 9.89, 20.68], [0.85, 0.55, 20.49], [-5.89, 6.36, 20.99], [-0.05, 7.75, 19.5]], "relaxed_positions_A": [[-2.15, 8.49, 7.05], [0.0, 9.8, 7.85], [-2.15, 11.14, 8.48], [-2.15, 8.47, 9.59], [0.0, 9.86, 10.45], [-2.15, 11.2, 11.3], [-2.15, 8.63, 12.28], [-6.45, 6.05, 13.19], [-2.3, 11.49, 14.14], [-2.19, 8.95, 15.06], [-6.51, 6.23, 15.89], [-2.16, 11.65, 16.76], [-2.3, 9.02, 17.85], [-6.56, 6.34, 18.43], [0.0, 4.48, 7.05], [2.15, 5.8, 7.85], [0.0, 7.14, 8.48], [0.0, 4.47, 9.59], [2.15, 5.86, 10.45], [-0.0, 7.19, 11.3], [0.0, 4.62, 12.28], [2.15, 6.05, 13.19], [-0.03, 7.52, 14.08], [0.02, 5.06, 15.12], [2.18, 6.34, 15.89], [-0.03, 7.67, 16.8], [0.11, 5.01, 17.94], [2.19, 6.52, 18.46], [-4.3, 4.48, 7.05], [-2.15, 5.8, 7.85], [-4.3, 7.14, 8.48], [-4.3, 4.47, 9.59], [-2.15, 5.86, 10.45], [-4.3, 7.19, 11.3], [-4.3, 4.62, 12.28], [-2.15, 6.05, 13.19], [-4.24, 7.47, 14.05], [-4.3, 4.91, 15.01], [-2.12, 6.28, 15.93], [-4.34, 7.5, 16.68], [-4.29, 5.04, 17.81], [-2.15, 6.19, 18.52], [-6.45, 8.49, 7.05], [-4.3, 9.8, 7.85], [2.15, 3.13, 8.48], [-6.45, 8.47, 9.59], [-4.3, 9.86, 10.45], [2.15, 3.19, 11.3], [-6.45, 8.63, 12.28], [-4.3, 10.05, 13.19], [2.21, 3.5, 14.15], [-6.45, 8.68, 14.86], [-4.42, 10.29, 15.97], [2.2, 3.87, 16.89], [-6.46, 9.09, 17.61], [-4.27, 10.6, 18.64], [4.3, 4.48, 7.05], [0.0, 1.79, 7.85], [-2.15, 3.13, 8.48], [4.3, 4.47, 9.59], [0.0, 1.85, 10.45], [-2.15, 3.19, 11.3], [4.3, 4.62, 12.28], [0.0, 2.04, 13.19], [-2.06, 3.53, 14.08], [4.33, 5.07, 15.09], [0.17, 2.36, 15.8], [-2.1, 3.7, 16.77], [4.4, 4.96, 17.74], [0.14, 2.36, 18.36], [-3.65, 4.65, 31.09], [-2.89, 7.43, 31.09], [-0.76, 5.37, 31.41], [-1.48, 2.7, 30.1], [-2.05, 5.71, 28.73], [0.51, 5.03, 28.73], [2.46, 7.38, 28.58], [-1.48, 2.7, 27.34], [-3.63, 4.7, 26.05], [-2.92, 7.38, 26.05], [-0.77, 5.37, 26.05], [-1.46, 2.66, 24.75], [-2.04, 5.73, 23.46], [0.55, 4.98, 23.48], [2.48, 7.4, 23.46], [-1.46, 2.77, 22.07], [-3.7, 4.74, 20.8], [-2.79, 7.4, 20.95], [-0.69, 5.36, 20.9], [-1.9, 3.22, 19.5], [1.37, 3.31, 31.09], [2.12, 6.1, 31.09], [4.26, 4.04, 31.41], [-5.06, 9.38, 30.1], [2.97, 4.38, 28.73], [5.53, 3.7, 28.73], [1.03, 2.04, 28.58], [-5.07, 9.38, 27.34], [1.38, 3.37, 26.05], [2.1, 6.05, 26.05], [4.25, 4.04, 26.05], [-5.09, 9.37, 24.74], [2.99, 4.38, 23.38], [5.54, 3.71, 23.38], [1.07, 2.02, 23.3], [-5.06, 9.38, 21.81], [1.47, 3.29, 20.57], [2.11, 6.03, 20.94], [4.34, 4.2, 20.79], [-4.64, 8.2, 19.29], [-2.21, 9.99, 31.09], [0.69, 0.76, 31.09], [-5.78, 6.71, 31.41], [-0.05, 8.04, 30.1], [-7.06, 7.05, 28.73], [-4.51, 6.37, 28.73], [-2.56, 8.71, 28.58], [-0.05, 8.04, 27.34], [-2.2, 10.04, 26.05], [0.67, 0.71, 26.05], [-5.79, 6.71, 26.05], [-0.05, 8.05, 24.82], [-7.09, 7.1, 23.52], [-4.47, 6.4, 23.51], [-2.59, 8.77, 23.46], [-0.09, 7.94, 22.13], [-2.27, 10.0, 20.75], [0.81, 0.68, 20.51], [-5.92, 6.52, 21.08], [-0.07, 7.91, 19.53]], "largest_force_eV_per_A": 0.066}, "notes_on_the_results": {"warnings": ["The joined cell has rearranged, moving an atom of Nb in Nb₃Sn by 1.3 Å, and another search could end elsewhere."]}, "run_times": ["structure search with the learned potential PET-MAD and D3 (130 atoms): 244 s on 16 vCPUs (Intel Xeon).", "r²SCAN+rVV10 relaxation of a slab in our DFT code, 7 runs (60 to 130 atoms): 98 to 815 s each on 16 vCPUs (AMD EPYC).", "r²SCAN+rVV10 single point of a slab in our DFT code, 3 runs (130 atoms): 163 to 312 s each on 60 vCPUs (AMD EPYC, Intel Xeon).", "r²SCAN+rVV10 single point of a slab in our DFT code, 4 runs (60 to 70 atoms): 42 to 97 s each on 16 vCPUs (AMD EPYC, Intel Xeon)."]}